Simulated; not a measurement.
{"material": "amorphous Si₁O₁.₂₂N₀.₅₂ on InAlAs₂", "family": "amorphous insulators on silicon, germanium and other cubic channels", "design": {"channel": "InAlAs2", "host": "Si", "guest": null, "share": 0.2, "nitrogen": 0.3}, "what": "band alignment of amorphous Si₁O₁.₂₂N₀.₅₂ and InAlAs₂(001), as the mean of 10 stacks", "method": "A stack is periodic, with two abrupt interfaces on InAlAs₂(001), and has no native oxide, interlayer, hydrogen or fixed charge. Both of the channel's faces end in Al and In. The insulator has just enough extra anions to take the electrons of the faces' cut bonds. The channel is an unstrained, ordered cell of eight atoms, and not a random alloy. The insulator was melted and quenched between the faces by the learned potential PET-MAD, with every mass set to 25 u, under restraints that keep the channel whole, its back bonds free of anions, the anions apart and the film unpolarised. Then r²SCAN relaxed it for up to about eight steps at one k-point, with the channel's inner planes held, and lined up the two sides by the potentials at their atoms. The insulator's edges are medians over 6 cells of the glass alone, which PET-MAD quenched and r²SCAN relaxed. They are from PBE0 with 1/ε∞ of exact exchange, in one snapshot of PET-MAD's zero-point and 300 K vibrations. The channel's edges are HSE06's at r²SCAN's lattice, with the valence edge raised as spin–orbit coupling raises r²SCAN's. The code is our DFT code, but for the channel's lattice and spin–orbit shift and the glass's ε∞, which are VASP's. The optical permittivity is from r²SCAN in VASP.", "check_against_measurements": {"summary": "This method failed its check, against internal photoemission from one group on 12 channels and photoemission from seven groups on silicon. Between channels, a change in the insulator's conduction edge over the channel's valence edge was 0.68 eV off (root mean square), where 0.5 was allowed and predicting no change gives 0.70. A change of insulator was 0.69 eV off for electrons, against 0.64, and 0.87 for holes, against 0.92. Without silica, both were about twice as far off as predicting no change. Against internal photoemission, the conduction edges of insulators other than silica lay 0.5 eV too low on silicon, on average, and 0.5 eV too high on germanium. Barriers for holes were 0.7 eV too high on average, and Al₂O₃'s and HfO₂'s on silicon 0.9 to 2.3 eV too high. Nine of the alloy channels weren't compared, SiGe among them. The channel's gap, which the barrier for electrons subtracts, is unchecked, as are the density, the permittivity and the bonds.", "properties": {}}, "caveats": ["The potential feels no long-range field, and it sets where the ions near the interface end up, and so the interface's dipole. Melting eight pairs again in r²SCAN moved their mean barriers by up to 0.7 eV, and the standard errors leave that out.", "A stack has a gap if r²SCAN gives it over 0.3 eV at its one k-point. The others are averaged in, and the mean is unsound if they are the majority.", "By our own rule, a cell is partly crystallised if its cations' strongest Bragg peak is over half a perfect crystal's. Glassy ones have 0.15 to 0.4 of it, and some lie between.", "The hybrid's gaps of these glasses can miss those of real films by about 2 eV either way. Silica's is 9.9 eV against a measured 8.9 (Afanas'ev and Stesmans, 2000)."], "percent_of_stacks_with_a_gap": 90.0, "channel_gap_ev": 1.361, "values": {"electron_barrier_ev": 2.611, "hole_barrier_ev": 2.604, "insulator_gap_ev": 6.575, "density_g_cm3": 2.412, "optical_permittivity": 2.592}, "standard_errors_of_sampling": {"electron_barrier_ev": 0.215, "hole_barrier_ev": 0.239, "insulator_gap_ev": 0.314, "density_g_cm3": 0.021, "optical_permittivity": 0.024}, "standard_deviation_between_stacks_ev": 0.494, "with_the_glass_edges_from": {"r2scan": {"electron_barrier_ev": 1.579, "hole_barrier_ev": 0.759}, "hse06": {"electron_barrier_ev": 1.853, "hole_barrier_ev": 1.419}, "dielectric_dependent_pbe0_at_rest": {"electron_barrier_ev": 2.674, "hole_barrier_ev": 2.587}}, "partly_crystallised_but_counted_with_the_rest": {"stacks": "0 of 10", "cells_of_the_glass": "0 of 6"}, "definitions": "The barrier for holes is the channel's valence edge less the insulator's, and that for electrons is the insulator's conduction edge less the channel's. By our own rule, the glass's valence edge passes over one filled level for every 20 anions, which in oxides usually puts it 0.2 to 0.7 eV under the highest, and with nitrogen can put it further. Its conduction edge passes over up to as many empty levels that are spread over fewer than ten atoms.", "run_times": ["r²SCAN and HSE06 on the channel's crystal in our DFT code (8 atoms): 322 s on 16 vCPUs (Intel Xeon).", "melt, quench and vibrations of the glass with PET-MAD, 6 runs (118 atoms): 2,823 to 2,901 s each on 4 vCPUs (AMD EPYC).", "r²SCAN relaxation of the glass in our DFT code, 6 runs (118 atoms): 81 to 374 s each on 16 vCPUs (AMD EPYC, Intel Xeon).", "levels of the glass in our DFT code, once with HSE06 and twice with dielectric-dependent PBE0, 6 runs (118 atoms): 159 to 203 s each on 16 vCPUs (AMD EPYC).", "melt and quench of the insulator on the channel with PET-MAD, 10 runs (268 atoms): 621 to 1,804 s each on 16 vCPUs (AMD EPYC, Intel Xeon).", "r²SCAN relaxation of the stack in our DFT code, 10 runs (268 atoms): 190 to 486 s each on 16 vCPUs (AMD EPYC, Intel Xeon)."]}